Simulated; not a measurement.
{"formula": "SrAu11Sn", "space_group": "C2/m", "property": "optical response and colour of a metal", "method": {"name": "r²SCAN", "program": "dft", "known_error": "In our tests on 21 metals, its reflectance near 633 nm missed the measured one by 4 percentage points in the median, but by 19 to 28 in copper, TiN and AuAl₂, and in an earlier test by 38 in VN."}, "notes": ["The spectrum is that of independent particles, without local fields or spin–orbit coupling. The free electrons' damping isn't calculated, but taken as 0.1 eV. The transitions between bands are smeared by 0.1 eV, and their lifetimes, which would smooth peaks and dips, are left out.", "A reflectance is a flat surface's at normal incidence, and the colour is that of its mirror reflection in daylight. They and ε are means over polarisations. The film is free-standing and has that mean ε, and the sunlight is AM1.5G. The sphere is far smaller than the wavelength, and a value for a range is a mean over photon energy.", "r²SCAN puts the filled d bands of Au too high, so any transitions from them begin too low, in a true metal by some tenths of an eV.", "The lowest plasmon is taken as the first energy at which ε₁ rises through zero with an ε₂ under 2, or under 5 if that zero is sharp."], "structure": {"cell": {"a": 5.564, "b": 12.971, "c": 7.499, "beta": 107.54}, "sites": [["Sr", "2a", 0, 0, 0], ["Au", "2c", 0, 0, 0.5], ["Au", "4e", 0.25, 0.25, 0], ["Au", "8j", 0.0832, 0.3925, 0.212], ["Au", "8j", 0.1305, 0.1825, 0.3457], ["Sn", "2d", 0, 0.5, 0.5]], "relaxed_in": "r²SCAN", "starting_structure": "a calculated one from the Alexandria database"}, "values": {"unscreened_plasma_energy_of_free_electrons_eV": 4.91, "least_unscreened_plasma_energy_over_polarisations_eV": 4.35, "polarisation_of_plasmon_and_onset": "in the direction in which the crystal conducts best", "lowest_plasmon_eV": null, "interband_onset_eV": null, "reflectance_percent": {"450 nm": 52, "550 nm": 66, "633 nm": 70, "650 nm": 71}, "permittivity_at_633_nm": {"ε1": -13, "ε2": 14}, "interband_ε2": {"0.5 eV": 104, "0.75 eV": 74, "1 eV": 49, "1.25 eV": 33, "1.5 eV": 22, "2 eV": 13, "3 eV": 8.5, "5 eV": 4.9}, "plasmonic_quality_−ε1/ε2_at_633_nm": 0.92, "colour_CIELAB": {"L*": 85, "a*": 0, "b*": 12, "C*": 12}, "sunlight_absorbed_by_an_opaque_piece_percent": 29, "daylight_through_a_10_nm_film_percent": 34, "width_of_hyperbolic_range_eV": 0.0, "absorption_of_a_small_sphere_in_water_um2_per_um3": {"400 to 700 nm": 25, "700 to 1350 nm": 3.4}, "mean_interband_ε2_from_800_to_2500_nm": 53}, "ground_state": {"method": "r²SCAN", "program": "dft", "energy_above_hull_meV_per_atom": 35, "magnetic_order": "none"}, "notes_on_the_results": {"notes": ["The free electrons' plasma energy is 4.91 eV (5.4 at 27° from c, 4.9 along b and 4.4 at 44° from a). The plasmon is given for light polarised in the direction in which the crystal conducts best. That polarisation's ε₁ first rises through zero at 6.22 eV, but with an ε₂ of 3.7 that is too damped to count as a plasmon. With such a loss a zero counts only if its width is under a fifth of its energy, and this one's width is more than that energy. That polarisation has no plasmon up to 22 eV.", "For light polarised in the direction in which the crystal conducts best, the ε₂ of the transitions between bands is already over 1 at 0.3 eV, the lowest energy that is looked at, so no onset is given.", "At 633 nm, depending on the polarisation, the reflectance runs from 69 to 72%, a contrast of 4 points by the unrounded values.", "The absorption of a small sphere of it in water has no strong, clear peak between 0.5 and 5 eV, but rises to 86 μm² per μm³ by 5 eV. The sphere's plasmon needs ε₁ near −3.5 and a small ε₂.", "From 5.89 eV to 6.41 eV, ε₁ is negative for one polarisation and positive for another. But to count as hyperbolic it has to be larger in size than ε₂ in both, and no such range is 0.05 eV wide. Within that stretch it comes nearest at 6.07 eV, where ε is −0.14 + 3.8i at 18° from a and 0.14 + 4.0i along b."]}, "run_times": {"this_property": ["r²SCAN single point with independent-particle optics (13 atoms, 240 k-points, 198 bands, k·p interpolation between the k-points): 94 s on 16 vCPUs (AMD EPYC)."]}}